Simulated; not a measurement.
{"formula": "Mg2Zn3Ga4", "space_group": "Fmmm", "property": "plasma frequency and Fermi velocity", "method": {"name": "r²SCAN", "program": "The DFT code and BoltzTraP2 26.3.1", "known_error": "In our tests on 28 metals, its plasma frequencies missed the measured ones by 13% in the median and were mostly too high, most of all in the magnets Fe and FeSn, at 1.7 and 2.6 times the measured."}, "notes": ["BoltzTraP2 interpolated the bands from 4394 irreducible k-points. The sums over the Fermi surface are at 300 K, without spin–orbit coupling. The plasma frequency is Drude's, unscreened. All electrons are taken to have one mean free path λ, which isn't calculated. Correlations that make electrons heavier are left out."], "structure": {"cell": {"a": 5.149, "b": 8.813, "c": 13.539}, "sites": [["Mg", "8i", 0, 0, 0.38], ["Zn", "4a", 0, 0, 0], ["Zn", "8e", 0.25, 0.25, 0], ["Ga", "16m", 0, 0.16, 0.1743]], "relaxed_in": "r²SCAN", "starting_structure": "a calculated one from the Alexandria database"}, "values": {"plasma_frequency_eV": 7.76, "rms_fermi_velocity_1e5_m_per_s": 11.3, "resistivity_times_mean_free_path_1e-16_ohm_m2": 9.74, "lowest_plasma_frequency_eV": 6.74, "highest_plasma_frequency_eV": 8.59, "resistivity_times_mean_free_path_along_best_axis_1e-16_ohm_m2": 8.44, "resistivity_times_mean_free_path_along_worst_axis_1e-16_ohm_m2": 11.8}, "ground_state": {"method": "r²SCAN", "program": "dft", "energy_above_hull_meV_per_atom": 83, "magnetic_order": "none"}, "notes_on_the_results": {"notes": ["The plasma frequency is 8.59 eV along c, 7.82 along b and 6.74 along a, with a root mean square of 7.76. On their own k-mesh, these sums have 0.31 states per eV and atom at the Fermi level.", "The resistivity times λ is 8.44 × 10⁻¹⁶ Ω m² along c, 9.52 along b and 11.8 along a, with a harmonic mean of 9.74."]}, "run_times": {"this_property": ["r²SCAN single point with band energies (9 atoms, 300 k-points, bands at 97 k-points): 16 s on 4 vCPUs (AMD EPYC).", "r²SCAN single point with band energies, 9 runs (9 atoms, 300 k-points): from 9 s (bands at 254 k-points) to 39 s (bands at 2,197 k-points) on 16 vCPUs (AMD EPYC), summing to 3.1 min.", "BoltzTraP2, band interpolation and Boltzmann transport, 4 runs (9 atoms, 6 bands): from 11 s (254 irreducible k-points) to 24 s (1,584 irreducible k-points) on 4 vCPUs (AMD EPYC), summing to 65 s.", "BoltzTraP2, band interpolation and Boltzmann transport (9 atoms, 6 bands, 4,394 irreducible k-points): 99 s on 32 vCPUs (AMD EPYC).", "Together these used 1.8 vCPU-hours."]}}